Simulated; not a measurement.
{"material": "Hf0.5Zr0.5O2 with Ti on 6.25% of the cation sites, as a (111) film at +2% biaxial strain", "series": ["Hf0.5Zr0.5O2 with 2 X on cation sites, in a cell of 32 formula units, as a (111) film at +2% strain: the element X changes", "Hf0.5Zr0.5O2 with 2 Ti on cation sites, in a cell of 32 formula units, as a (111) film: the strain changes", "Fluorite oxides with 2 Ti on cation sites, in a cell of 32 formula units, as a (111) film at +2% strain: the host changes", "Hf0.5Zr0.5O2 with n Ti on cation sites, in a cell of 32 formula units, as a (111) film at +2% strain: the number n changes"], "method": "Plane-wave PAW DFT in our DFT code, with static nuclei, in a neutral periodic cell of 32 formula units, Hf15Zr15Ti2O64. Structures were searched with the learned potential PET-MAD, which also proposed the steps, and relaxed on r²SCAN+rVV10's forces at the k-point (¼, ¼, ¼). Values in r²SCAN, PBEsol and LDA are each relaxed again in that functional, on its own lattice, and HSE06's are single points on the r²SCAN+rVV10 structures. Energies, gaps and charges are taken on four k-points that include Γ, after a search for lower electronic states, which also tries spin in the main method, and in the others if the gap is narrow. A gap is between the last filled and the first empty level there, a defect's included. The smooth cutoff is centred at 570 eV, or 510 eV in HSE06. The film is a bulk cell with no surfaces, whose plane is held at this strain from the same composition's stress-free polar phase (positive is tensile). It can stretch and shear out of that plane. The polar phase's long axis is a, its polar and spacer layers alternate along b, and its polar axis is c. Space groups are those of the pure oxides. The starting state was tested for a plateau by relaxing its atoms further, towards 0.001 eV/Å, and then its cell if they moved, and any fall of over 0.5 meV per formula unit was kept. The reversed states and any minimum on a route weren't tested so. The cations are in one fixed quasi-random arrangement. Coordinations are Hoppe's effective ones, with their weighted bond lengths. The dopants' and vacancies' sites aren't searched again in the reversed state, so it can differ in energy. Uniform reversal is a climbing elastic band on which the rows of anions along c are held in step, as is the ions' net shift along a and b. The atoms are otherwise free. A barrier is its top over the starting state. That top wasn't tested for a second unstable direction, so a lower way may lie beside it. The polarisation is half the charge that a reversal moves along c, by Berry phases. Those phases, and the images' and the reversed state's energies, are at (¼, ¼, ¼). The steepest slope is the field along c at which the band's own path would run downhill throughout. Nothing is relaxed in a field, so it only estimates the intrinsic coercive field. Real films switch by nuclei and moving walls, at lower fields. The free path holds no atoms, and its barrier depends on the cell's size. It was searched with PET-MAD, on which its way between the saddles rests. The other methods have only the saddle that is highest in the main one.", "known_errors": ["The checks against measurements give mean differences, for r²SCAN+rVV10 unless another method is named. Our marks were set beforehand. A value's is in brackets, and changes between compositions or stresses have to be within 50% of their size, with 80% going the right way.", "The polarisation by the tetragonal route, against spontaneous ones inferred from Y-doped HfO2 films: 12% off on 3 values (mark 20%). This met our marks.", "That polarisation, against √3 times the remanent one of (111) HfO2 films with Ce, Y or Zr: 2.1 times as large on 5 values (mark 20%); the changes are 46% off; 2 of 2 go the right way. This missed our marks. A remanent value counts only the part of a film that is polar and switches.", "The steepest slope of a uniform reversal's energy against its polarisation, on the route where it's least, against the coercive fields along c of (111) HfO2 films with Ce, Y or Zr: 7.7 times as large on 5 values (mark 50%). This missed our marks. Films switch by nuclei and moving walls.", "Barriers have no measured values. Other dopants weren't checked, nor the effects of vacancies or strain.", "VASP's r²SCAN+rVV10 differs by 4% on 22 barriers (of 74 meV per formula unit on average).", "In undoped crystals, on 24 barriers (of 106 meV per formula unit on average), the differences from the RPA are 5% for r²SCAN+rVV10, 7% for r²SCAN, 5% for PBEsol, 9% for LDA and 12% for HSE06.", "The free path is searched twice, the second time harder, and the lower sound one is kept. ", "Our DFT code warns that the Berry phases' mesh is coarse, but 2×2×4 k-points changed 15 polarisations by 0.3% at most.", "Another quasi-random arrangement of the dopants changed 48 uniform barriers by 11% on average, and 37 meV per formula unit at most."], "starting_state": {"r²SCAN+rVV10": {"a_b_c_A": [5.306, 5.056, 5.078], "angles_deg": [91.5, 91.2, 91.2], "volume_per_cation_site_A3": 34.03, "by_element": {"Ti": {"coordination": 5.5, "bond_A": 1.985, "bader_charge_e": 2.36}, "Hf": {"coordination": 6.5, "bond_A": 2.133, "bader_charge_e": 2.73}, "Zr": {"coordination": 6.6, "bond_A": 2.149, "bader_charge_e": 2.69}, "O": {"coordination": 3.3, "bond_A": 2.129, "bader_charge_e": -1.34}}, "mean_anion_shifts_from_fluorite_A": {"tetragonal_along_a": 0.379, "polar_along_c": 0.245, "antipolar_along_c": 0.263}, "mean_stress_in_the_plane_GPa": 5.6}, "gap_eV": {"r²SCAN+rVV10": 3.39, "HSE06": 4.68}}, "uniform_reversal": {"by the tetragonal structure": {"motion": "The threefold oxygens go back through their fluorite sites, and the same layers end polar.", "polarisation_uC_per_cm2": {"r²SCAN+rVV10": 46.0, "r²SCAN": 42.5, "PBEsol": 47.0, "LDA": 50.8}, "steepest_slope_as_a_field_there_and_back_MV_per_cm": {"r²SCAN+rVV10": [10.4, 10.3], "r²SCAN": [9.8, 8.8], "PBEsol": [10.1, 9.8], "LDA": [10.8, 10.7]}, "r²SCAN+rVV10": {"band": "It began as a straight one by the undistorted tetragonal structure, since a band by way of the relaxed tetragonal minimum was higher.", "polarisation_normal_to_the_film_uC_per_cm2": 26.2, "anions'_mean_travel_against_the_cations_A": 0.502, "effective_charge_of_an_anion_over_that_travel_e": -1.94, "images": {"charge_switched_uC_per_cm2": [0.0, 6.4, 12.7, 20.1, 29.4, 39.1, 47.7, 55.1, 62.9, 71.8, 78.9, 85.4, 91.9], "largest_force_left_eV_per_A": 0.03}}, "top": {"r²SCAN+rVV10": {"a_b_c_A": [5.253, 5.083, 5.07], "angles_deg": [91.3, 92.0, 91.5], "volume_per_cation_site_A3": 33.8, "by_element": {"Ti": {"coordination": 4.6, "bond_A": 1.94, "bader_charge_e": 2.35}, "Hf": {"coordination": 6.1, "bond_A": 2.115, "bader_charge_e": 2.73}, "Zr": {"coordination": 6.2, "bond_A": 2.137, "bader_charge_e": 2.69}, "O": {"coordination": 3.0, "bond_A": 2.112, "bader_charge_e": -1.34}}, "mean_anion_shifts_from_fluorite_A": {"tetragonal_along_a": 0.329, "polar_along_c": -0.093, "antipolar_along_c": -0.077}, "mean_stress_in_the_plane_GPa": 2.8}, "gap_eV": {"r²SCAN+rVV10": 3.51, "HSE06": 4.79}}}, "with the layers changing roles": {"motion": "The spacer layers turn polar as the polar ones turn into spacers. Halfway is the Pbcn structure, or the tetragonal one where the antipolar shift vanishes.", "HSE06_along_the_band": {"about": "The r²SCAN+rVV10 top is image 7, where the start is 0. HSE06 was run on each inner image whose r²SCAN+rVV10 energy over the start is positive and exceeds 80% of HSE06's at that top, and its highest counts as its top. Its own path wasn't relaxed."}, "another_way": "In r²SCAN+rVV10 this band keeps an antipolar shift halfway, as the Pbcn structure does. A second band to the same state, begun by the tetragonal structure, has a barrier of 36.0 meV per formula unit. So this route's other values aren't for the lowest way to that state. It's also under the other routes' barriers to reversal.", "polarisation_uC_per_cm2": {"r²SCAN+rVV10": 44.6, "r²SCAN": 40.8, "PBEsol": 45.7, "LDA": 50.0}, "steepest_slope_as_a_field_there_and_back_MV_per_cm": {"r²SCAN+rVV10": [10.5, 10.8], "r²SCAN": [7.3, 7.4], "PBEsol": [11.4, 11.6], "LDA": [14.7, 14.8]}, "antipolar_shift_near_halfway_A": {"r²SCAN+rVV10": 0.33, "r²SCAN": 0.35, "PBEsol": 0.32, "LDA": 0.29}, "r²SCAN+rVV10": {"polarisation_normal_to_the_film_uC_per_cm2": 25.5, "anions'_mean_travel_against_the_cations_A": 0.489, "effective_charge_of_an_anion_over_that_travel_e": -1.94, "images": {"charge_switched_uC_per_cm2": [0.0, 7.2, 15.2, 23.4, 30.9, 37.2, 44.5, 53.2, 58.2, 65.6, 73.7, 81.7, 89.1], "largest_force_left_eV_per_A": 0.03}}, "top": {"r²SCAN+rVV10": {"a_b_c_A": [5.503, 5.007, 5.153], "angles_deg": [91.2, 88.3, 89.4], "volume_per_cation_site_A3": 35.46, "by_element": {"Ti": {"coordination": 5.5, "bond_A": 1.964, "bader_charge_e": 2.38}, "Hf": {"coordination": 5.8, "bond_A": 2.086, "bader_charge_e": 2.74}, "Zr": {"coordination": 5.8, "bond_A": 2.102, "bader_charge_e": 2.7}, "O": {"coordination": 2.9, "bond_A": 2.084, "bader_charge_e": -1.35}}, "mean_anion_shifts_from_fluorite_A": {"tetragonal_along_a": 0.489, "polar_along_c": -0.052, "antipolar_along_c": 0.308}, "mean_stress_in_the_plane_GPa": 1.7}, "gap_eV": {"r²SCAN+rVV10": 3.8}}}, "across the cation planes": {"motion": "The threefold oxygens go on through a plane of cations, by the Pbcm structure. That moves charge the opposite way to the other two routes.", "polarisation_uC_per_cm2": {"r²SCAN+rVV10": 73.9, "r²SCAN": 76.7, "PBEsol": 73.2, "LDA": 71.4}, "steepest_slope_as_a_field_there_and_back_MV_per_cm": {"r²SCAN+rVV10": [14.5, 15.4], "r²SCAN": [15.1, 16.0], "PBEsol": [14.9, 15.8], "LDA": [15.8, 17.5]}, "r²SCAN+rVV10": {"polarisation_normal_to_the_film_uC_per_cm2": 42.2, "anions'_mean_travel_against_the_cations_A": 0.771, "effective_charge_of_an_anion_over_that_travel_e": -2.04, "images": {"charge_switched_uC_per_cm2": [0.0, 8.5, 19.4, 33.7, 52.7, 75.9, 96.1, 113.8, 128.1, 139.2, 147.9], "largest_force_left_eV_per_A": 0.04}}, "top": {"r²SCAN+rVV10": {"a_b_c_A": [5.319, 5.001, 5.032], "angles_deg": [92.7, 91.6, 91.6], "volume_per_cation_site_A3": 33.39, "by_element": {"Ti": {"coordination": 5.2, "bond_A": 1.981, "bader_charge_e": 2.33}, "Hf": {"coordination": 6.1, "bond_A": 2.124, "bader_charge_e": 2.72}, "Zr": {"coordination": 6.1, "bond_A": 2.138, "bader_charge_e": 2.68}, "O": {"coordination": 3.0, "bond_A": 2.107, "bader_charge_e": -1.34}}, "mean_anion_shifts_from_fluorite_A": {"tetragonal_along_a": 0.354, "polar_along_c": 0.635, "antipolar_along_c": 0.636}, "mean_stress_in_the_plane_GPa": 8.1}, "gap_eV": {"r²SCAN+rVV10": 3.43, "HSE06": 4.62}}}}, "easiest_uniform_route": {"r²SCAN+rVV10": "with the layers changing roles", "r²SCAN": "with the layers changing roles", "note": "r²SCAN+rVV10 counts the second band with the layers changing roles. The other methods have only the first bands."}, "r²SCAN+rVV10_structure_at_the_top_by_the_tetragonal_structure": {"cell_A": [[10.504, -0.076, -0.161], [-0.191, 10.162, -0.161], [-0.191, -0.076, 10.139]], "fractional_positions": {"Ti": "0.0042 0.0020 0.0334; 0.2560 0.4892 0.2693", "Hf": "0.9945 0.0088 0.5274; 0.0053 0.2491 0.7800; 0.9921 0.5091 0.5302; 0.0012 0.7530 0.2742; 0.2440 0.2430 0.5186; 0.2420 0.7387 0.5147; 0.5130 0.2509 0.2750; 0.5049 0.2527 0.7712; 0.4930 0.5075 0.0237; 0.4915 0.5028 0.5225; 0.5124 0.7520 0.2709; 0.7574 0.0043 0.7711; 0.7385 0.2462 0.0166; 0.7428 0.2422 0.5234; 0.7420 0.7444 0.0210", "Zr": "0.0027 0.2513 0.2701; 0.0006 0.5013 0.0278; 0.0075 0.7574 0.7804; 0.2528 0.9958 0.2682; 0.2525 0.9929 0.7652; 0.2446 0.2427 0.0229; 0.2501 0.4953 0.7660; 0.2483 0.7370 0.0248; 0.4923 0.0082 0.0241; 0.4920 0.0030 0.5240; 0.5069 0.7508 0.7696; 0.7581 0.9950 0.2647; 0.7568 0.4956 0.2673; 0.7561 0.5032 0.7693; 0.7432 0.7461 0.5237", "O": "0.1488 0.1154 0.1452; 0.0969 0.1261 0.3985; 0.1461 0.1257 0.6488; 0.0903 0.1158 0.9050; 0.0915 0.3581 0.1273; 0.1687 0.3705 0.3734; 0.0904 0.3701 0.6332; 0.1593 0.3615 0.8812; 0.1559 0.6124 0.1566; 0.0869 0.6309 0.4051; 0.1465 0.6241 0.6483; 0.0992 0.6198 0.9004; 0.0898 0.8675 0.1281; 0.1587 0.8659 0.3803; 0.0922 0.8738 0.6355; 0.1692 0.8577 0.8803; 0.3980 0.1413 0.1442; 0.3478 0.1243 0.3975; 0.3948 0.1331 0.6439; 0.3449 0.1267 0.8955; 0.3362 0.3995 0.1325; 0.4119 0.3784 0.3794; 0.3417 0.3855 0.6289; 0.4080 0.3809 0.8837; 0.4035 0.6428 0.1383; 0.3359 0.6131 0.3895; 0.3948 0.6330 0.6384; 0.3496 0.6261 0.8935; 0.3427 0.8917 0.1271; 0.4079 0.8736 0.3819; 0.3413 0.8836 0.6271; 0.4157 0.8857 0.8778; 0.6505 0.1233 0.1450; 0.5973 0.1185 0.3960; 0.6466 0.1201 0.6470; 0.5954 0.1223 0.8938; 0.5907 0.3703 0.1323; 0.6654 0.3624 0.3811; 0.5890 0.3654 0.6295; 0.6592 0.3687 0.8810; 0.6495 0.6211 0.1456; 0.5912 0.6189 0.3948; 0.6451 0.6198 0.6444; 0.5981 0.6209 0.8953; 0.5957 0.8709 0.1315; 0.6625 0.8645 0.3797; 0.5925 0.8670 0.6303; 0.6691 0.8660 0.8795; 0.9051 0.1130 0.1410; 0.8476 0.1349 0.3934; 0.8959 0.1359 0.6444; 0.8443 0.1495 0.8870; 0.8457 0.3708 0.1353; 0.9171 0.3920 0.3789; 0.8382 0.3909 0.6259; 0.9114 0.3964 0.8759; 0.8998 0.6211 0.1484; 0.8430 0.6344 0.3944; 0.8956 0.6366 0.6478; 0.8509 0.6441 0.8941; 0.8479 0.8720 0.1351; 0.9112 0.8905 0.3811; 0.8437 0.8901 0.6328; 0.9229 0.9076 0.8865"}}, "run_times": ["tighter r²SCAN+rVV10 relaxations of the phases in our DFT code, 6 runs (96 atoms): 63 to 362 s each on 8 vCPUs (AMD EPYC, Intel Xeon).", "one route's r²SCAN+rVV10 relaxations and elastic bands in our DFT code, with starts and steps from PET-MAD, 5 runs (96 atoms): 647 to 1,711 s each on 8 vCPUs (AMD EPYC, Intel Xeon).", "a search for paths with PET-MAD, and its r²SCAN+rVV10 saddles in our DFT code, 2 runs (96 atoms): 1,010 to 1,092 s each on 16 vCPUs (AMD EPYC, Intel Xeon).", "r²SCAN+rVV10 single points in our DFT code, with a search for lower electronic states and Bader charges (96 atoms): 1,289 s on 8 vCPUs (AMD EPYC).", "the phases, bands and saddle relaxed again in r²SCAN, in our DFT code, with steps from PET-MAD (96 atoms): 4,379 s on 8 vCPUs (Intel Xeon).", "tighter r²SCAN relaxations of the phases in our DFT code (96 atoms): 825 s on 8 vCPUs (Intel Xeon).", "r²SCAN single points in our DFT code, with a search for lower electronic states (96 atoms): 4,035 s on 8 vCPUs (Intel Xeon).", "the phases, bands and saddle relaxed again in PBEsol, in our DFT code, with steps from PET-MAD (96 atoms): 808 s on 8 vCPUs (AMD EPYC).", "tighter PBEsol relaxations of the phases in our DFT code (96 atoms): 362 s on 8 vCPUs (Intel Xeon).", "PBEsol single points in our DFT code, with a search for lower electronic states (96 atoms): 344 s on 8 vCPUs (Intel Xeon).", "the phases, bands and saddle relaxed again in LDA, in our DFT code, with steps from PET-MAD (96 atoms): 1,252 s on 8 vCPUs (AMD EPYC).", "tighter LDA relaxations of the phases in our DFT code (96 atoms): 296 s on 8 vCPUs (Intel Xeon).", "LDA single points in our DFT code, with a search for lower electronic states (96 atoms): 190 s on 8 vCPUs (Intel Xeon).", "HSE06 single points in our DFT code, with a search for lower electronic states (96 atoms): 5,014 s on 16 vCPUs (Intel Xeon).", "r²SCAN+rVV10 single points in our DFT code, with a search for lower electronic states and Berry phases (96 atoms): 3,660 s on 8 vCPUs (Intel Xeon).", "r²SCAN single points in our DFT code, with a search for lower electronic states and Berry phases (96 atoms): 3,199 s on 8 vCPUs (Intel Xeon).", "PBEsol single points in our DFT code, with a search for lower electronic states and Berry phases (96 atoms): 873 s on 8 vCPUs (Intel Xeon).", "LDA single points in our DFT code, with a search for lower electronic states and Berry phases (96 atoms): 420 s on 8 vCPUs (AMD EPYC).", "r²SCAN+rVV10 single points in our DFT code, with a search for lower electronic states (96 atoms): 153 s on 8 vCPUs (AMD EPYC).", "HSE06 single points in our DFT code, with a search for lower electronic states (96 atoms): 85 s on one H100."]}